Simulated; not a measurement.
{"step": "SiBr2CH3* → SiBrCH3* + Br*", "face": "hexagonal MoSi₂(10-11)", "about": "Part of a network of reactions for the thermal atomic layer deposition of MoSi2 on itself. The slab was cut from the crystal at rev-vdW-DF2's lattice (a = 4.612, c = 6.600 Å), and is 6.8 Å thick, with its lowest 45% of atoms held and Si outermost. In rev-vdW-DF2 it had the lowest surface energy, by only 0.7%, of 24 endings of 6 low-index faces that aren't polar, each in its smallest cell, at chemical potentials midway between those of the film's equilibria with its two neighbouring solids. In rev-vdW-DF2's tests of this slab with Cl, CO and an adatom, a finer k-mesh than the energies' moved an energy of adsorption by up to 0.02 eV (1.5%), a wider cell (where the site was the same) by 0.02 eV (1.3%), and more held layers by 0.03 eV (2.0%), where the percentages are of those energies' mean size. The solid MoSi2 of a cycle's reactions is the usual form, against which this one's static energy is +0.028 eV an atom in rev-vdW-DF2. The film is taken to be this form of the crystal, though it may grow in another, or be amorphous.", "method": "Plane-wave PAW DFT in our DFT code. rev-vdW-DF2 made the structures and vibrations, from starts that learned potentials proposed, and r²SCAN+rVV10, optB88-vdW and RPBE are single points on those structures. optB88-vdW is close kin to rev-vdW-DF2, so their agreement shows little, and RPBE has no dispersion, so it binds large fragments too weakly. A star marks what is adsorbed. Each fragment is alone in its cell on a clean face, where a film that grows is crowded and rough. Energies are electronic, with no zero-point energy unless they say so. The slab is Mo18Si42, with its lowest 27 atoms held, in a cell of 1.07 nm² by 25 Å, with a dipole correction. Its k-mesh is 2×2 shifted for structures and 3×3 for energies, which are extrapolated from a Gaussian smearing of 0.2 eV. Each energy had a search for lower electronic states. rev-vdW-DF2's also tested for a magnet, and the other methods have spin only where it found one. Wavenumbers are with the slab held still, so by the reduced mass the stretch of a bond to one of its atoms is too low, by up to about half where that atom is much the lighter. Reactants and products are each at their lowest found, and apart, from runs that aren't among those timed here. Atoms count as bonded within 1.22 times the sum of their covalent radii plus 0.1 Å, and hollows of different stacking aren't told apart.", "search": "The learned potential PET-MAD began 18 scans and 40 guesses with the bonds half made, and refined the lowest, which it also tried at 24 other places. Another learned potential climbed from 32 copies of the lowest tops. DFT tried 2 of the lowest paths, and a lower one may exist. Moves between sites and conformers are taken to be faster than the step. One calculator jumped between all these structures, which is the likely cause of any warning on its trajectory's energy.", "known_errors": ["Against 15 barriers of small molecules on Ru, Rh, Ir and NiAl, derived from measurements (three are those of functionals that match molecular beams, one of them RPBE), the mean absolute error was 0.41 eV (46% of the mean size) in rev-vdW-DF2, 0.50 (55%) in r²SCAN+rVV10, 0.35 (39%) in optB88-vdW and 0.16 (18%) in RPBE. On average rev-vdW-DF2 put the 7 from the gas 0.56 eV (77%) too low, the 5 splittings on the surface 0.29 eV (31%) too low and the 3 recombinations 0.28 eV (22%) too high. In rev-vdW-DF2, 29 differences between them of over 0.2 eV (0.87 on average) were 58% off, and 86% had the right sign. So rev-vdW-DF2 missed our pass mark (0.2 eV and 25%, with differences under 50% off and 85% right in sign). RPBE met it. Trends between faces are barely tested. No measured case had a halogen, a precursor or a large ligand, or was on Mo or a silicide.", "A random 162 steps were searched again on PET-MAD alone, about three times as hard and from another seed. In rev-vdW-DF2 its top was over 0.1 eV lower (about 14% of a typical barrier) in 24, and that much higher in 11. Only 10 of the lower ones were converged saddles that lead to the products, and those were at most 0.5 eV lower.", "As a test of the program alone, VASP made r²SCAN+rVV10 single points on the same structures for 1099 steps of smaller fragments without spin. Its barriers differed from our DFT code's by a mean 0.004 eV (0.6% of their mean size), and by at most 0.03."], "outcome": "On the lowest proposed path DFT found no saddle, and its start relaxed straight to the products. The top is no stationary point: DFT relaxed it with its reacting coordinates held where PET-MAD's path was highest, and with springs on any other bond within the adsorbate that was about to part.", "top_above_the_reactants_eV": {"rev-vdW-DF2": 0.02, "r²SCAN+rVV10": 0.12, "optB88-vdW": 0.09, "RPBE": 0.35, "range": "0.33 eV, 228% of their mean size (0.10 eV without RPBE)"}, "reaction_energy_eV": {"rev-vdW-DF2": -0.86, "r²SCAN+rVV10": -0.93, "optB88-vdW": -0.8, "RPBE": -0.47, "range": "0.46 eV, 60% of their mean size (0.13 eV without RPBE)", "signs": "agree"}, "rates": {"about": "By transition-state theory, at kT/h over the highest in free energy of the top and the two sides, with no tunnelling, diffusion or count of equivalent paths. Where two fragments meet, a constant is per site, and is to be multiplied by both coverages. The adsorbate's atoms vibrate harmonically on a rigid slab, with imaginary modes and those under 50 cm⁻¹ raised to that, which understates the entropy of what is loosely bound.", "°C": [200, 300, 400], "forward": {"rev-vdW-DF2_zero_point_change_to_the_top_eV": -0.02, "rev-vdW-DF2_prefactor_over_the_top_at_300_°C_per_s": "1.4e+12", "log10_rate_constant_per_s": {"rev-vdW-DF2": [12.1, 12.2, 12.2], "r²SCAN+rVV10": [11.1, 11.3, 11.4], "optB88-vdW": [11.3, 11.5, 11.6], "RPBE": [8.7, 9.3, 9.7], "range": [3.4, 2.9, 2.5], "range_without_RPBE": [1.0, 0.9, 0.8]}}, "backward": {"rev-vdW-DF2_zero_point_change_to_the_top_eV": -0.01, "rev-vdW-DF2_prefactor_over_the_top_at_300_°C_per_s": "2.6e+12", "log10_rate_constant_per_s": {"rev-vdW-DF2": [3.1, 4.7, 5.9], "r²SCAN+rVV10": [1.3, 3.3, 4.6], "optB88-vdW": [2.9, 4.6, 5.8], "RPBE": [3.8, 5.3, 6.4], "range": [2.5, 2.0, 1.8], "range_without_RPBE": [1.8, 1.4, 1.3]}}}, "in_rev-vdW-DF2": {"apart": {"SiBr2CH3*": "Si to 1 Si", "Br*": "Br to 1 Mo and 1 Si", "SiBrCH3*": "Si to 1 Mo and 1 Si"}, "along_the_path": {"top": {"eV_against_the_top_on_the_structures_mesh": 0.0, "parting_Si5–Br6_Å": 2.48, "bonded": "Si to 1 Mo and 1 Si; Br to 1 Si"}, "after": {"eV_against_the_top_on_the_structures_mesh": -0.32, "parting_Si5–Br6_Å": 3.88, "bonded": "Si to 1 Mo and 1 Si; Br to 1 Si"}}, "at_the_top": {"bonds_to_the_slab_Å": {"Si5–Mo(s)": [2.57], "Si5–Si(s)": [2.93], "Br6–Si(s)": [2.78]}, "own_bonds_Å": {"C1–H2": 1.1, "C1–H3": 1.1, "C1–H4": 1.1, "C1–Si5": 1.9, "Si5–Br6": 2.48, "Si5–Br7": 2.3}, "bader_charge_e": -0.32, "bader_charges_e": {"C1": -0.7, "H2": 0.01, "H3": 0.04, "H4": 0.02, "Si5": 1.5, "Br6": -0.54, "Br7": -0.65}, "work_function_eV": {"clean": 5.07, "with_it": 5.19}, "d_band_centre_of_the_bonded_atoms_when_clean_eV": -0.1, "largest_move_of_a_slab_atom_Å": 0.2, "wavenumbers_cm-1": "20 43 45 65 89 106 165 181 196 235 255 361 645 757 764 1222 1375 1390 2920 2994 3022", "structure_Å": "C1 0.00 0.00 2.42; H2 0.83 -0.62 2.05; H3 -0.21 -0.30 3.46; H4 0.31 1.06 2.42; Si5 -1.58 -0.17 1.39; Br6 -1.85 -2.58 1.93; Br7 -3.04 0.78 2.88; Mo(s) -1.78 0.40 -1.11; Si(s) -4.03 -0.94 -0.04; Si(s) -2.46 -3.64 -0.57"}}, "notes": ["Another path has a saddle in rev-vdW-DF2, at +0.10 eV from this top."], "notes_on_the_results": {"doubts": ["Br* moves an atom of the slab by 0.8 Å, so it doesn't simply lie on the face as that was cut."]}, "run_times": ["a search for a fragment's poses with the learned potential PET-MAD (67 atoms): 391 s on 16 vCPUs (AMD EPYC).", "a search for a step's saddles with the learned potential PET-MAD (67 atoms): 578 s on 16 vCPUs (AMD EPYC).", "rev-vdW-DF2 search for a saddle and its ends in our DFT code, with the learned potential PET-MAD choosing the steps (67 atoms): 577 s on 16 vCPUs (AMD EPYC).", "rev-vdW-DF2 relaxation of a slab in our DFT code (60 atoms): 35 s on 16 vCPUs (Intel Xeon).", "rev-vdW-DF2 single point on a slab in our DFT code, with a search for lower electronic states, 3 runs (60 to 67 atoms): 21 to 159 s each on 16 vCPUs (AMD EPYC, Intel Xeon).", "r²SCAN+rVV10 single point on a slab in our DFT code, with a search for lower electronic states, 2 runs (60 to 67 atoms): 85 to 94 s each on 16 vCPUs (AMD EPYC, Intel Xeon).", "optB88-vdW single point on a slab in our DFT code, with a search for lower electronic states, 2 runs (60 to 67 atoms): 38 to 48 s each on 16 vCPUs (Intel Xeon).", "RPBE single point on a slab in our DFT code, with a search for lower electronic states, 2 runs (60 to 67 atoms): 33 to 49 s each on 16 vCPUs (Intel Xeon).", "searches for saddles and their ends with a learned potential, and not DFT (67 atoms): 19 s on one shared H100.", "rev-vdW-DF2 force constants of an adsorbate by finite differences in our DFT code, 2 runs (67 atoms): 215 to 631 s each on 16 vCPUs (AMD EPYC, Intel Xeon)."]}